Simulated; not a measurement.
{"formula": "MnCo3C", "space_group": "Pm-3m", "property": "magnetic ground state among collinear orders", "method": {"name": "r²SCAN", "program": "dft", "known_error": "On metals of V to Ni other than oxides and halides in our tests, it told rightly whether a magnet has a net moment or is an antiferromagnet in 82 of 96, made strong magnets' net moments 14% too large on average, and gave moments to 13 of 22 that have no magnetic order. Its competing phases and elements may have used any of our builds. Put on one zero, their energies agreed within 0.13 meV per atom in nine of ten, but about one magnetic run in fifty ended in another state."}, "notes": ["The moments are spins alone, and a site's is that within a sphere whose radius is about 0.4 of its atom's shortest bond.", "The polarisation is averaged over about 0.1 eV.", "Moments that are too large can reverse the polarisation's sign, as they do in iron.", "r²SCAN puts the magnetic metals Cr, Fe and Co too low in energy beside many of their compounds, so one that has been made can seem unstable, most of all where that element is among its competing phases.", "In our tests r²SCAN made most magnetic metals' net moments too large, a few by over half. A weak moment can be several times too large, and even a large one may not be real."], "caution": "Some of these results are doubtful; see the notes after them.", "values": {"magnetic_order": "ferromagnetic", "kind_of_order_is_decided_in_this_method": true, "net_moment_μB_per_formula_unit": 7.69, "magnetisation_T": 1.7, "site_moments_μB": {"Mn": 3.89, "Co": 1.28}, "spin_polarisation_at_fermi_level_percent": 56, "list_of_orders": [{"order": "parallel spins", "energy_meV_per_magnetic_atom": 0}, {"order": "spins opposed in 1/3 of the Co–Mn pairs at 2.65 Å and 1/3 of the Co–Co pairs at 2.65 Å", "energy_meV_per_magnetic_atom": 76}, {"order": "spins opposed in 1/4 of the Co–Mn pairs at 2.65 Å and 1/4 of the Co–Co pairs at 2.65 Å", "energy_meV_per_magnetic_atom": 79}]}, "structure": {"cell": {"a": 3.749}, "sites": [["Mn", "1a", 0, 0, 0], ["Co", "3c", 0, 0.5, 0.5], ["C", "1b", 0.5, 0.5, 0.5]], "relaxed_in": "r²SCAN", "starting_structure": "a calculated one from the Alexandria database"}, "ground_state": {"method": "r²SCAN", "program": "dft", "energy_above_hull_meV_per_atom": 116}, "notes_on_the_results": {"notes": ["By their coarse meshes of k-points, the list's energies can be several meV off.", "This is the lowest state found from eight collinear starts. The list's distances and energies, per Mn or Co atom, are from rougher runs with fewer k-points, on the structure relaxed from parallel spins. With the two compared states relaxed and with the full k-points, the best other state lies 71 meV per Mn or Co atom higher. The list leaves out further states, from +127 up.", "By our own fit to the orders' energies, the couplings compete. So a non-collinear order, which this search leaves out, may be lower."]}}